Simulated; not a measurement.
{"formula": "Ce2Ni3Os", "space_group": "R-3m", "property": "orbital make-up of the electronic states", "method": {"name": "r²SCAN, with Löwdin's projections of the states", "program": "our DFT code", "known_error": "In our tests on 61 crystals, our DFT code and VASP agreed within 0.05 eV on a centre and 1 point on a share nine times in ten, but another choice of orbitals often changes a share by 10 to 60% of itself, and typically moves a centre by 0.1 eV, or by 0.3 for an early metal's d and 0.7 for a metal's p."}, "notes": ["Our DFT code projects the states on free atoms' orbitals, made orthogonal by Löwdin's method, and our own script averages over energy, so counts and shares are approximate.", "A shell's centre is the mean energy of the middle 80% of its filled states, over all its element's atoms, and its marks are the means around their 10% and 90% points. Its count includes its share of the bonds, so a formally empty shell has one too.", "Energies are from the Fermi level, and states are counted down to −12 eV, or −17 for Ce 5d. A shell may have gaps between its marks, so its centre is a mean and needn't be a level. Weight in a distant band can pull a mark far out, and the centre too.", "Densities of states are of both spins, and are converged to about 5%, except beside narrow peaks and in dips. Those at the Fermi level are averaged over about 0.1 eV, so beside a steep edge they take in its tail.", "The rest of the states lies in shells that aren't named, such as most elements' outer s, or in no orbital, as between the atoms. Most metals' empty p shells aren't projected on, so their neighbours' counts and shares take in part of that weight.", "The d shell of Ce is wide enough to take in part of the neighbours' states, so its weight in the filled states and at the Fermi level can be too high.", "These states are calculated without spin–orbit coupling, which would split Ce 4f and Os 5d.", "The remaining notes are on the crystal's structure and ground state.", "r²SCAN leaves the 4f electron of trivalent Ce at the Fermi level, which can make an insulator a metal. A partly filled 4f shell has several states in r²SCAN, and a calculation can end in one that is up to 0.1 eV per atom above the lowest."], "values": {"filled_shells": {"Ce 5d": {"electrons_per_atom": 2.7, "centre_eV": -2.85, "lower_mark_eV": -5.0, "upper_mark_eV": -0.5}, "Ce 4f": {"electrons_per_atom": 1.1, "centre_eV": -1.16, "lower_mark_eV": -3.1, "upper_mark_eV": -0.1}, "Ni 3d": {"electrons_per_atom": 8.8, "centre_eV": -2.13, "lower_mark_eV": -3.4, "upper_mark_eV": -1.0}, "Os 5d": {"electrons_per_atom": 7.0, "centre_eV": -2.65, "lower_mark_eV": -4.4, "upper_mark_eV": -0.8}}, "states_at_the_fermi_level_per_eV_per_atom": 1.09, "mean_states_per_eV_per_atom_in_ranges_from_the_fermi_level": {"−1.5 to 0 eV": 1.47, "−0.3 to 0 eV": 0.89, "0 to 0.3 eV": 1.68, "0 to 1.5 eV": 3.29}, "shares_at_the_fermi_level_percent": {"Ce 4f": 42, "Ni 3d": 23, "Ce 5d": 15, "Os 5d": 6, "the rest": 13}, "states_at_the_fermi_level_per_eV_per_atom_of_its_element": {"Ce 5d": 0.5, "Ce 4f": 1.38, "Ni 3d": 0.51, "Os 5d": 0.36}}, "structure": {"cell": {"a": 5.014, "c": 13.025}, "sites": [["Ce", "6c", 0, 0, 0.3732], ["Ni", "9d", 0.5, 0, 0.5], ["Os", "3a", 0, 0, 0]], "relaxed_in": "r²SCAN", "starting_structure": "a calculated one from the Alexandria database"}, "ground_state": {"method": "r²SCAN", "program": "our DFT code", "energy_above_hull_meV_per_atom": 3, "magnetic_order": "none"}, "notes_on_the_results": {"notes": ["Within 1.5 eV of the Fermi level the density of states, per eV and atom and averaged over about 0.1 eV, is highest (6.64) at +0.95 eV. It stays above half of that from +0.33 to +1.08 eV. Within 1.5 eV of the Fermi level it is lowest (0.71) at +1.30 eV."]}, "run_times": {"this_property": ["Our DFT code, r²SCAN single point with density of states (6 atoms, 9×9×9 k-mesh, 16×16×16 k-mesh for the density of states): 9 s on 16 vCPUs (AMD EPYC)."]}}